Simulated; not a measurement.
{"formula": "Sm3AgSiS7", "space_group": "P6_3", "property": "effective masses", "method": {"name": "r²SCAN without spin–orbit coupling or phonons, as the bare bands' conductivity masses, averaged over each edge's carriers at 300 K", "program": "Our DFT code and BoltzTraP2 26.3.1", "known_error": "We have no test with 4f electrons in the core, and in our tests against HSE06 with spin–orbit coupling, r²SCAN's mean masses were 8% off for the electrons of 12 semiconductors and 13% off for the holes of nine, which were mostly too light."}, "notes": ["A carrier's mass is the harmonic mean over directions.", "The distance to the next band is the least at one k-point, among the states within 0.1 eV of the edge.", "Real 4f levels, which are left out, can lie within the gap, and then take the place of a band edge.", "Coordinates of k are in the reciprocal axes of the conventional cell.", "The remaining notes are on the crystal's structure and ground state.", "Sm is calculated as trivalent, with its 4f electrons held in the core, so their moment and levels are left out. Its PAW file is pslibrary's, regenerated with an added f projector that was set by agreement with VASP.", "Sm's empty 4f level may really lie below the conduction band, and narrow the gap.", "r²SCAN puts Cu's and Ag's filled d levels too high, so such a compound's gap is typically 0.6 to 1.1 eV too narrow, and can close."], "values": {"electron_mass_mₑ": 0.98, "electron_masses_by_direction_mₑ": {"in the ab plane": 1.4, "along c": 0.61}, "electron_density_of_states_mass_mₑ": 1.6, "effective_density_of_conduction_states_at_300_K_per_cm3": 4.9e+19, "conduction_bottom_at": "K", "distance_to_the_next_conduction_band_eV": 0.53, "hole_mass_mₑ": 1.3, "hole_masses_by_direction_mₑ": {"in the ab plane": 0.95, "along c": 3.8}, "hole_density_of_states_mass_mₑ": 2.1, "effective_density_of_valence_states_at_300_K_per_cm3": 7.7e+19, "valence_top_at": "near k = (0, 0, 0.29)", "distance_to_the_next_valence_band_eV": 0.0}, "structure": {"cell": {"a": 10.209, "c": 5.711}, "sites": [["Ag", "2a", 0, 0, 0], ["Sm", "6c", 0.1243, 0.36, 0.4537], ["Si", "2b", "1/3", "2/3", 0.8632], ["S", "2b", "1/3", "2/3", 0.231], ["S", "6c", 0.093, 0.2697, 0.9703], ["S", "6c", 0.1139, 0.5898, 0.7167]], "relaxed_in": "r²SCAN", "starting_structure": "a calculated one from the Materials Project"}, "ground_state": {"method": "r²SCAN", "program": "our DFT code", "energy_above_hull_meV_per_atom": 0, "magnetic_order_without_4f_moments": "none"}, "run_times": {"this_property": ["Our DFT code, r²SCAN single point with band energies, 6 runs (24 atoms, 36 k-points): from 14 s (bands at 15 k-points) to 83 s (bands at 320 k-points) on 16 vCPUs (AMD EPYC), summing to 5.0 min.", "Our DFT code, r²SCAN single point with band energies (24 atoms, 36 k-points, bands at 1 k-point): 16 s on 4 vCPUs (AMD EPYC).", "BoltzTraP2, band interpolation and Boltzmann transport (24 atoms, 6 bands, 264 irreducible k-points): 11 s on 4 vCPUs (Intel Xeon).", "Together these used 81 vCPU-minutes."]}}